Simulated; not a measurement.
{"material": "amorphous SiO₂/largely crystalline HfO₂ with an oxide layer of 50% Sc and 50% V", "family": "dipole layers between amorphous silica and largely crystalline hafnia", "design": {"dopant": "Sc", "codopant": "V", "share": 50}, "added_cations_1e14_per_cm2": {"Sc": 3.63, "V": 3.63}, "method": "Learned potentials made this structure. NEP89 quenched the two films, and PET-MAD relaxed them, and then, with every mass set to 25 u, melted the middle of the stack at 5000 K, held it at 3200 K for 4.5 ps, cooled it to 1400 K in 9 ps and then to 100 K, and relaxed it. r²SCAN at 500 eV (PAW, Γ point, dipole correction) then relaxed it for up to 12 steps, towards 0.12 eV/Å. Atoms tagged 0 stayed where the potentials put them, and those tagged 2 moved as one body. The undoped stacks' and crystalline oxides' values were calculated beforehand in the DFT code, with the same PAW files. A threshold shift is the vacuum step of a blank, which is the same stack with a layer of HfO₂, less this stack's.", "check_against_measurements": "This method missed its check: for six elements, differences between mean shifts were 0.32 V off, where 0.25 was allowed and predicting no change gives 0.44. That supports a large change's direction, and not its size. The other quantities are unchecked. Measured with Sc alone, in other stacks: −0.05 V for a whole film of its oxide, with fixed charge taken out (Adachi et al., ECS Transactions 11(4), 157, 2007). No measured shift was compared for V.", "limits": "There is no silicon channel, gate metal or fixed charge, and the layer was put at the interface by hand. The potentials have no explicit long-range electrostatics. PET-MAD's energies favour large dipoles more than r²SCAN's do, so it probably exaggerates differences between layers. The slab's free faces can set its gap. The melt's height is fixed by an assumed volume for each oxide, which the added thickness mostly repeats.", "note": "This is one small glass. Its step scatters from glass to glass by 0.6 to 1.2 V, depending on the layer, so only the mean of many is a prediction. A state's shares are as the DFT code divides it among the atoms, and another division would give other shares.", "zero_of_the_shifts": "The blank only adds HfO₂ to HfO₂, which should shift nothing, yet its vacuum step lies 0.26 ± 0.05 V from that of the stack with no layer, for an unknown cause. So the zero of these shifts is unsure by about that much, and those from the blank were mostly more negative than the measured ones. This layer's mean shift is negative from the blank and positive from the stack with no layer, so the calculation doesn't show which way it moves a threshold.", "threshold_shift_of_all_cells_V": {"mean": -0.174, "standard_error": 0.071, "cells": 126, "mean_from_the_stack_with_no_layer": 0.092}, "r2SCAN": {"vacuum_step_hafnia_less_silica_eV": -1.623, "slab_gap_eV": 2.308, "highest_filled_state_shares": {"O": 0.95, "Si": 0.0, "Hf": 0.04, "V": 0.0, "Sc": 0.0}, "lowest_empty_state_shares": {"O": 0.24, "Si": 0.01, "Hf": 0.01, "V": 0.73, "Sc": 0.0}, "threshold_shift_V": 0.123, "largest_force_left_eV_per_angstrom": 0.086, "dopants": {"Sc": {"effective_coordination_number": 4.78, "oxygen_bond_angstrom": 2.081, "share_of_its_oxygens_on_Si": 0.17, "share_of_its_oxygens_on_Hf": 0.78}, "V": {"effective_coordination_number": 3.75, "oxygen_bond_angstrom": 1.718, "share_of_its_oxygens_on_Si": 0.13, "share_of_its_oxygens_on_Hf": 0.53}}, "Si_O_Si_bridges": 45, "oxygens_on_one_Si": 6, "O_O_bonds": 0}, "structure_from_the_learned_potentials": {"cell_angstrom": [10.5, 10.5, 29.0], "elements": "O Si O O O O Si O O O Si O O O Si O O Si O Si O Si O O O Si O Si Si O Si Si O O O O Si O O O O O Si O O O O O Si Si Si Si O O O O O O O O Si O O Si Si Si O O Si O Si O O Hf O Hf Hf Hf Hf O Hf O Hf Hf O O Hf O Hf O Hf O Hf O O Hf O O O Hf O Hf O O O O O O O O O O Hf O O O O O O O O O O O Hf Hf Hf O Hf O O Hf O O O O Hf O Hf O Hf O O O O O O O O O O V V Sc O O O V O O Sc O O O O Sc V Sc", "tags": "010100001001101001000101011101000010001111011110110101011011111010010011112211221221121212112222111112212221122121222111122212211112121112222121111111111111111111111111", "positions_angstrom": [[2.121, 7.28, 5.067], [6.435, 9.107, 9.723], [10.264, 1.556, 7.802], [4.58, 2.747, 13.42], [2.691, 8.242, 7.556], [8.355, 8.876, 6.622], [4.831, 10.38, 5.951], [0.05, 10.174, 5.841], [6.492, 1.762, 11.926], [6.27, 8.581, 8.189], [0.687, 0.964, 6.578], [2.293, 9.445, 11.289], [1.366, 2.537, 9.818], [10.127, 7.461, 5.438], [1.214, 8.67, 12.303], [0.096, 8.623, 7.854], [5.405, 4.219, 6.217], [4.988, 5.647, 9.998], [1.073, 3.748, 7.407], [0.381, 2.865, 8.561], [3.674, 9.359, 5.372], [9.096, 3.346, 10.674], [3.021, 3.514, 5.544], [7.702, 8.359, 10.471], [0.8, 4.905, 5.083], [2.955, 2.888, 13.793], [6.353, 4.678, 13.156], [5.362, 1.381, 12.997], [0.868, 6.426, 5.651], [5.118, 4.17, 10.736], [1.425, 3.586, 5.831], [3.498, 0.993, 8.173], [4.831, 1.484, 5.476], [4.603, 10.494, 7.543], [6.866, 0.184, 9.809], [6.742, 6.724, 6.46], [9.913, 8.779, 6.392], [4.023, 2.496, 7.775], [3.48, 0.685, 9.759], [1.817, 4.884, 10.817], [8.049, 10.204, 12.174], [7.859, 4.244, 11.059], [6.857, 8.356, 6.703], [3.675, 6.519, 10.28], [1.816, 7.108, 12.25], [9.654, 3.724, 9.195], [6.21, 6.254, 10.903], [1.055, 6.288, 7.269], [2.159, 6.432, 10.799], [6.441, 4.758, 11.582], [1.317, 7.613, 8.159], [8.435, 8.635, 11.923], [0.813, 2.128, 5.428], [10.099, 8.564, 11.909], [2.126, 0.716, 7.321], [4.319, 0.318, 12.337], [2.22, 2.787, 12.361], [6.137, 9.443, 5.707], [8.752, 1.773, 10.639], [1.289, 7.255, 9.715], [3.755, 10.101, 10.949], [10.304, 3.536, 11.736], [3.102, 4.41, 14.398], [5.452, 5.758, 6.83], [7.56, 0.835, 11.123], [3.242, 7.932, 6.039], [4.287, 6.706, 6.223], [4.952, 9.08, 10.463], [4.372, 2.923, 6.232], [5.309, 5.519, 8.437], [1.329, 3.413, 11.207], [7.687, 7.704, 13.056], [6.2, 1.804, 17.894], [0.766, 0.754, 18.523], [2.6, 3.429, 21.912], [4.35, 4.843, 22.398], [5.268, 4.533, 14.832], [9.566, 3.233, 19.792], [4.349, 10.09, 22.411], [6.104, 5.955, 22.118], [6.222, 8.572, 19.792], [9.598, 3.425, 21.916], [0.849, 4.84, 22.398], [2.619, 8.816, 19.767], [6.18, 4.531, 18.253], [2.599, 0.703, 22.115], [7.803, 5.82, 18.642], [4.348, 8.716, 23.883], [9.666, 8.489, 19.753], [7.846, 3.468, 23.871], [4.001, 1.422, 17.703], [6.102, 7.062, 18.363], [9.6, 2.174, 23.5], [2.599, 8.677, 21.928], [4.346, 3.471, 23.869], [0.851, 10.089, 22.411], [2.553, 4.9, 18.385], [7.996, 7.298, 20.019], [0.843, 2.124, 20.059], [4.428, 5.738, 18.324], [0.676, 0.27, 16.403], [7.852, 4.841, 22.401], [0.849, 6.275, 23.929], [7.838, 9.843, 20.25], [4.35, 1.032, 23.928], [6.097, 3.431, 21.914], [6.097, 8.678, 21.928], [0.79, 4.634, 20.252], [7.802, 4.598, 20.277], [0.85, 1.031, 23.93], [0.852, 3.469, 23.869], [4.269, 5.726, 16.336], [2.6, 7.422, 23.507], [2.224, 2.285, 17.95], [7.855, 6.275, 23.931], [9.599, 0.698, 22.12], [6.102, 0.703, 22.117], [3.688, 7.612, 18.578], [9.513, 4.662, 18.341], [7.739, 2.07, 19.989], [0.794, 9.909, 20.241], [9.601, 5.953, 22.113], [9.598, 8.674, 21.926], [4.35, 6.276, 23.927], [6.056, 3.191, 19.77], [7.848, 10.088, 22.413], [6.1, 2.179, 23.498], [1.115, 6.648, 16.404], [2.482, 3.381, 19.761], [7.108, 3.271, 15.376], [2.517, 1.657, 14.694], [2.6, 2.179, 23.497], [4.441, 9.534, 20.35], [2.598, 5.955, 22.113], [9.322, 6.081, 15.253], [4.238, 0.051, 16.323], [7.848, 0.615, 18.525], [7.85, 1.03, 23.933], [9.601, 7.421, 23.507], [0.85, 8.716, 23.883], [6.102, 7.424, 23.509], [4.4, 4.69, 20.222], [7.845, 8.715, 23.884], [9.568, 9.854, 18.306], [9.491, 8.782, 15.449], [4.269, 2.178, 19.633], [9.327, 7.131, 17.827], [6.759, 5.998, 15.385], [6.136, 8.538, 15.238], [9.546, 1.873, 18.27], [4.768, 6.615, 13.923], [6.39, 7.205, 14.269], [9.966, 7.208, 16.138], [4.843, 8.729, 16.788], [2.656, 10.309, 18.435], [9.629, 0.694, 14.274], [6.256, 9.711, 18.185], [6.424, 1.902, 15.897], [0.93, 7.467, 19.536], [6.06, 0.962, 14.424], [2.886, 6.545, 15.078], [7.966, 0.724, 16.386], [3.208, 8.336, 15.69], [1.445, 9.244, 13.769], [4.819, 2.74, 16.138], [2.363, 10.238, 15.206], [9.542, 0.038, 15.689], [0.756, 5.789, 18.458]]}, "structure_after_r2SCAN": {"cell_angstrom": [10.5, 10.5, 29.0], "elements": "O Si O O O O Si O O O Si O O O Si O O Si O Si O Si O O O Si O Si Si O Si Si O O O O Si O O O O O Si O O O O O Si Si Si Si O O O O O O O O Si O O Si Si Si O O Si O Si O O Hf O Hf Hf Hf Hf O Hf O Hf Hf O O Hf O Hf O Hf O Hf O O Hf O O O Hf O Hf O O O O O O O O O O Hf O O O O O O O O O O O Hf Hf Hf O Hf O O Hf O O O O Hf O Hf O Hf O O O O O O O O O O V V Sc O O O V O O Sc O O O O Sc V Sc", "tags": "010100001001101001000101011101000010001111011110110101011011111010010011112211221221121212112222111112212221122121222111122212211112121112222121111111111111111111111111", "positions_angstrom": [[2.121, 7.28, 5.067], [6.5, 9.168, 9.664], [10.264, 1.556, 7.802], [4.489, 2.832, 13.126], [2.691, 8.242, 7.556], [8.355, 8.876, 6.622], [4.831, 10.38, 5.951], [0.05, 10.174, 5.841], [6.394, 1.771, 11.68], [6.27, 8.581, 8.189], [0.687, 0.964, 6.578], [2.34, 9.422, 11.114], [1.317, 2.612, 9.878], [10.127, 7.461, 5.438], [1.237, 8.781, 12.166], [0.096, 8.623, 7.854], [5.405, 4.219, 6.217], [4.956, 5.748, 9.972], [1.073, 3.748, 7.407], [0.381, 2.865, 8.561], [3.674, 9.359, 5.372], [9.057, 3.437, 10.579], [3.021, 3.514, 5.544], [7.783, 8.404, 10.344], [0.8, 4.905, 5.083], [2.98, 3.054, 13.749], [6.448, 4.747, 13.057], [5.3, 1.478, 12.81], [0.868, 6.426, 5.651], [5.039, 4.299, 10.748], [1.425, 3.586, 5.831], [3.498, 0.993, 8.173], [4.831, 1.484, 5.476], [4.603, 10.494, 7.543], [6.977, 0.228, 9.654], [6.742, 6.724, 6.46], [9.913, 8.779, 6.392], [4.023, 2.496, 7.775], [3.503, 0.749, 9.759], [1.946, 4.909, 10.978], [8.035, 10.255, 12.062], [7.754, 4.274, 10.832], [6.857, 8.356, 6.703], [3.658, 6.643, 10.242], [1.848, 7.205, 12.267], [9.628, 3.747, 9.099], [6.205, 6.355, 10.835], [1.055, 6.288, 7.269], [2.172, 6.469, 10.817], [6.425, 4.849, 11.488], [1.317, 7.613, 8.159], [8.502, 8.716, 11.778], [0.813, 2.128, 5.428], [10.152, 8.66, 11.741], [2.126, 0.716, 7.321], [4.247, 0.324, 12.328], [1.962, 2.782, 12.517], [6.137, 9.443, 5.707], [8.798, 1.848, 10.652], [1.25, 7.203, 9.714], [3.793, 10.128, 10.899], [10.216, 3.776, 11.652], [3.178, 4.623, 14.171], [5.452, 5.758, 6.83], [7.576, 0.894, 11.004], [3.242, 7.932, 6.039], [4.287, 6.706, 6.223], [5.046, 9.174, 10.456], [4.372, 2.923, 6.232], [5.309, 5.519, 8.437], [1.258, 3.491, 11.269], [7.804, 7.742, 12.884], [6.255, 2.03, 17.49], [0.716, 1.02, 18.168], [2.572, 3.69, 21.514], [4.322, 5.104, 22.0], [5.349, 4.773, 14.707], [9.519, 3.506, 19.403], [4.322, 10.351, 22.014], [6.076, 6.216, 21.72], [6.234, 8.828, 19.425], [9.571, 3.686, 21.518], [0.822, 5.101, 22.0], [2.595, 9.118, 19.336], [6.128, 4.788, 17.836], [2.572, 0.964, 21.718], [7.766, 6.076, 18.168], [4.321, 8.977, 23.486], [9.666, 8.742, 19.378], [7.818, 3.728, 23.473], [3.848, 1.854, 17.045], [6.024, 7.322, 18.032], [9.573, 2.435, 23.102], [2.571, 8.938, 21.53], [4.318, 3.732, 23.471], [0.823, 10.35, 22.014], [2.509, 5.149, 17.994], [8.008, 7.55, 19.551], [0.788, 2.375, 19.728], [4.363, 6.003, 18.007], [0.663, 0.472, 16.038], [7.824, 5.102, 22.004], [0.822, 6.536, 23.531], [7.837, 10.099, 19.895], [4.323, 1.293, 23.531], [6.069, 3.692, 21.516], [6.07, 8.939, 21.531], [0.74, 4.906, 19.845], [7.755, 4.873, 19.846], [0.823, 1.292, 23.532], [0.825, 3.73, 23.471], [4.255, 6.017, 16.032], [2.572, 7.683, 23.11], [2.041, 2.572, 17.574], [7.828, 6.536, 23.534], [9.572, 0.959, 21.723], [6.074, 0.964, 21.72], [3.611, 7.872, 18.166], [9.478, 4.916, 17.935], [7.696, 2.326, 19.624], [0.768, 10.171, 19.87], [9.573, 6.214, 21.716], [9.57, 8.935, 21.529], [4.322, 6.537, 23.53], [6.024, 3.452, 19.353], [7.821, 10.349, 22.016], [6.072, 2.44, 23.101], [1.143, 6.916, 15.963], [2.409, 3.622, 19.358], [7.299, 3.454, 15.17], [2.712, 1.948, 14.898], [2.573, 2.44, 23.1], [4.423, 9.799, 19.93], [2.571, 6.216, 21.715], [9.381, 6.313, 14.746], [4.305, 0.227, 16.081], [7.853, 0.844, 18.185], [7.822, 1.29, 23.536], [9.574, 7.682, 23.11], [0.822, 8.977, 23.486], [6.074, 7.685, 23.111], [4.377, 4.946, 19.852], [7.818, 8.976, 23.487], [9.552, 10.088, 17.93], [9.485, 9.014, 14.976], [4.211, 2.522, 19.008], [9.314, 7.342, 17.317], [6.822, 6.193, 15.311], [6.266, 8.755, 14.972], [9.505, 2.139, 17.901], [4.936, 6.805, 13.669], [6.519, 7.371, 14.101], [9.985, 7.442, 15.66], [4.917, 8.902, 16.499], [2.543, 10.55, 17.962], [9.698, 0.994, 13.886], [6.351, 9.91, 17.804], [6.601, 2.088, 15.63], [0.902, 7.733, 19.108], [6.074, 1.165, 14.209], [2.902, 6.762, 14.69], [8.04, 0.923, 16.025], [3.321, 8.544, 15.299], [1.431, 9.493, 13.567], [4.92, 3.08, 15.792], [2.433, 10.363, 15.013], [9.587, 0.261, 15.268], [0.716, 6.051, 18.028]]}, "run_times": ["melt and quench of 2 cells with the learned potential PET-MAD, 64 runs (168 atoms): 1,994 to 5,073 s each on 4 vCPUs (AMD EPYC, Intel Xeon).", "r²SCAN relaxation, 128 runs (168 atoms): 128 to 999 s each on 16 vCPUs (AMD EPYC, Intel Xeon).", "HSE06 single point, 4 runs (168 atoms): 721 to 1,553 s each on 16 vCPUs (AMD EPYC, Intel Xeon)."]}